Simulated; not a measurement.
{"formula": "SrAgZnAl2", "space_group": "Imm2", "property": "relaxed structure and formation energy", "method": {"name": "r²SCAN", "program": "dft", "known_error": "On alloys and other crystals with few anions or none in our tests, it missed measured formation enthalpies by 0.05 eV per atom and volumes by 1.5% on average. Its competing phases and elements may have used any of our builds. Put on one zero, their energies agreed within 0.13 meV per atom in nine of ten, but about one magnetic run in fifty ended in another state."}, "notes": ["A learned potential took the relaxation's first steps, and DFT finished it. No distortion of lower symmetry was looked for, except any that an order of spins or orbitals brings, so the crystal may be unstable against one.", "The hull is built from a list of measured and predicted phases of these elements, in the same method. Most of those were relaxed by a learned potential and then loosely by DFT, which in a few left the potential's cell as it was.", "In our tests the cohesive energies of 22 transition metals missed by 0.4 eV per atom on average, and a compound carries its elements' errors in proportion.", "The states at the Fermi level are averaged over about 0.1 eV.", "A label such as Al1 counts that element's sites, in the structure's order.", "The formation energy is relative to fcc Sr (ferromagnetic in r²SCAN, unlike the real metal; the moments lower that metal by about 8 meV per Sr atom), fcc Ag, hcp Zn and fcc Al.", "Our list of phases has no other structure of this formula, so none was compared."], "values": {"formation_energy_eV_per_atom": -0.254, "energy_above_hull_meV_per_atom": 60, "cohesive_energy_eV_per_atom": 2.92, "band_gap_eV": 0.0, "states_at_fermi_level_per_eV_per_atom": 0.45, "unenhanced_sommerfeld_coefficient_mJ_per_K2_per_mol_of_atoms": 1.07, "density_g_per_cm3": 4.85, "volume_Å3_per_atom": 21.54, "magnetic_order": "none", "dimensions_of_bonding": 3, "is_polar": true, "nearest_neighbours_Å": {"Zn–Al": 2.58, "Ag–Al": 2.62, "Sr–Zn": 3.38}, "neighbours": {"Sr": "4 Zn at 3.38 Å, 8 Al (4 at 3.40, 2 at 3.48 and 2 at 3.57 Å) and 4 Ag (2 at 3.52 and 2 at 3.53 Å)", "Ag": "6 Al (2 at 2.62 and 4 at 3.14 Å), 2 Zn at 2.68 Å and 4 Sr (2 at 3.52 and 2 at 3.53 Å) [distorted cuboctahedron]", "Zn": "3 Al (1 at 2.58 and 2 at 2.63 Å), 2 Ag at 2.68 Å and 4 Sr at 3.38 Å", "Al1": "1 Zn at 2.58 Å, 2 Ag at 2.62 Å, 2 Al at 2.67 Å and 4 Sr at 3.40 Å", "Al2": "2 Zn at 2.63 Å, 2 Al at 2.67 Å, 4 Ag at 3.14 Å and 4 Sr (2 at 3.48 and 2 at 3.57 Å) [distorted cuboctahedron]"}, "lowest_mixture_of_other_formulas": [{"formula": "SrZn2Al2", "space_group": "I4/mmm", "share_of_atoms": 0.5, "formation_energy_eV_per_atom": -0.329, "structure_is_by_analogy": true}, {"formula": "SrAg2Al3", "space_group": "P6/mmm", "share_of_atoms": 0.4, "formation_energy_eV_per_atom": -0.302, "structure_is_from": "Alexandria"}, {"formula": "SrAg2", "space_group": "Imma", "share_of_atoms": 0.1, "formation_energy_eV_per_atom": -0.287, "structure_is_from": "the Materials Project"}], "energy_above_that_mixture_meV_per_atom": 60}, "structure": {"cell": {"a": 4.443, "b": 4.424, "c": 10.959}, "sites": [["Sr", "2a", 0, 0, 0], ["Ag", "2b", 0, 0.5, 0.2506], ["Zn", "2a", 0, 0, 0.6145], ["Al", "2a", 0, 0, 0.3792], ["Al", "2b", 0, 0.5, 0.7443]], "relaxed_in": "r²SCAN", "before_relaxation": {"source": "a calculated one from the Alexandria database", "space_group": "Imm2", "cell": {"a": 4.4, "b": 4.403, "c": 11.291}, "sites": [["Sr", "2a", 0, 0, 0], ["Ag", "2b", 0, 0.5, 0.2509], ["Zn", "2a", 0, 0, 0.6107], ["Al", "2a", 0, 0, 0.3802], ["Al", "2b", 0, 0.5, 0.7434]]}}, "notes_on_the_results": {"notes": ["No lower state came from starting with parallel spins."]}, "run_times": {"relaxation_and_ground_state": ["The learned potential PET-MAD, first guess at the structure, which DFT may not use (5 atoms): 8 s on 4 vCPUs (AMD EPYC).", "r²SCAN single point, 5 runs (5 atoms): from 7 s (288 k-points, spin-polarised, light settings) to 12 s (864 k-points) on 4 vCPUs (AMD EPYC), summing to 45 s.", "r²SCAN relaxation (5 atoms, 432 k-points, 6 steps): 18 s on 4 vCPUs (AMD EPYC).", "r²SCAN single point with band energies (5 atoms, 400 k-points, bands at 327 k-points): 33 s on 4 vCPUs (AMD EPYC).", "Together these used 6.9 vCPU-minutes."]}}